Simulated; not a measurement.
{"formula": "SrLa3Mg4", "space_group": "Pmmm", "property": "optical response and colour of a metal", "method": {"name": "r²SCAN", "program": "dft", "known_error": "In our tests on 21 metals, its reflectance near 633 nm missed the measured one by 4 percentage points in the median, but by 19 to 28 in copper, TiN and AuAl₂, and in an earlier test by 38 in VN."}, "notes": ["The spectrum is that of independent particles, without local fields or spin–orbit coupling. The free electrons' damping isn't calculated, but taken as 0.1 eV. The transitions between bands are smeared by 0.1 eV, and their lifetimes, which would smooth peaks and dips, are left out.", "A reflectance is a flat surface's at normal incidence, and the colour is that of its mirror reflection in daylight. They and ε are means over polarisations. The film is free-standing and has that mean ε, and the sunlight is AM1.5G. The sphere is far smaller than the wavelength, and a value for a range is a mean over photon energy.", "r²SCAN misplaces the f levels of La, so the transitions from or to them are unreliable.", "The lowest plasmon is taken as the first energy at which ε₁ rises through zero with an ε₂ under 2, or under 5 if that zero is sharp. The strongest peak of energy loss can lie far higher. Over 8 eV ε₁ often grazes zero, so the plasmon can be many eV wide, and another zero could have counted. Its energy hasn't been tested against measurement."], "structure": {"cell": {"a": 4.02, "b": 5.714, "c": 11.402}, "sites": [["Sr", "1a", 0, 0, 0], ["La", "1c", 0, 0, 0.5], ["La", "2r", 0, 0.5, 0.255], ["Mg", "1f", 0.5, 0.5, 0], ["Mg", "1h", 0.5, 0.5, 0.5], ["Mg", "2s", 0.5, 0, 0.257]], "relaxed_in": "r²SCAN", "starting_structure": "a calculated one from the Alexandria database"}, "values": {"unscreened_plasma_energy_of_free_electrons_eV": 2.41, "least_unscreened_plasma_energy_over_polarisations_eV": 2.24, "polarisation_of_plasmon_and_onset": "along a", "lowest_plasmon_eV": 10.14, "interband_onset_eV": null, "reflectance_percent": {"450 nm": 51, "550 nm": 57, "633 nm": 59, "650 nm": 59}, "permittivity_at_633_nm": {"ε1": -6.1, "ε2": 16}, "interband_ε2": {"0.5 eV": 57, "0.75 eV": 38, "1 eV": 33, "1.25 eV": 30, "1.5 eV": 22, "2 eV": 15, "3 eV": 9.2, "5 eV": 3.9}, "plasmonic_quality_−ε1/ε2_at_633_nm": 0.4, "colour_CIELAB": {"L*": 80, "a*": -2, "b*": 5, "C*": 5}, "sunlight_absorbed_by_an_opaque_piece_percent": 40, "daylight_through_a_10_nm_film_percent": 31, "width_of_hyperbolic_range_eV": 0.0, "absorption_of_a_small_sphere_in_water_um2_per_um3": {"400 to 700 nm": 24, "700 to 1350 nm": 5.9}, "mean_interband_ε2_from_800_to_2500_nm": 34}, "ground_state": {"method": "r²SCAN", "program": "dft", "energy_above_hull_meV_per_atom": 26, "magnetic_order": "none"}, "notes_on_the_results": {"notes": ["The free electrons' plasma energy is 2.41 eV (2.5 along a, 2.2 along b and 2.5 along c). The plasmon is given for light polarised along a, where the crystal conducts best. With the transitions between bands, the lowest plasmon lies at 10.14 eV, where that polarisation's ε₁ rises through zero and ε₂, with the free electrons' part, is 0.23.", "Up to 8 eV, the mean ε₂ of the transitions between bands has a local peak of 4.5 at 5.2 eV. For light polarised along a, the ε₂ of the transitions between bands is already over 1 at 0.3 eV, the lowest energy that is looked at, so no onset is given. A clear window, in which it stays under 1 just above the plasmon, is looked for only where the plasmon lies under 5 eV.", "Between 0.5 and 5 eV, a small sphere of it in water absorbs with its most prominent peak at 4.68 eV, where its cross-section for each volume is 139 μm² per μm³ and ε is −2.6 + 2.9i for the polarisation that absorbs most. The sphere's plasmon needs ε₁ near −3.5 and a small ε₂.", "From 0.92 eV to 1.06 eV, ε₁ is negative for one polarisation and positive for another. But to count as hyperbolic it has to be larger in size than ε₂ in both, and no such range is 0.05 eV wide. Within that stretch it comes nearest at 0.96 eV, where ε is −2.5 + 34i along a, 0.29 + 34i along b and −4.2 + 34i along c."]}, "run_times": {"this_property": ["r²SCAN single point with independent-particle optics (8 atoms, 240 k-points, 112 empty bands, k·p interpolation between the k-points): 35 min on 4 vCPUs (AMD EPYC)."]}}